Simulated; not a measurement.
{"formula": "RbTmP4O12", "space_group": "P2_1/c", "property": "point defect", "of": {"defect": "Rb on Tm's site"}, "method": {"name": "r²SCAN supercell at one k-point, searched from several starting structures in PBEsol, corrected for its size, and set against HSE06's band edges", "program": "VASP 6.6.1, with our DFT code for the band edges and the permittivity, and pydefect 0.10.1 for the correction"}, "notes": ["Charges from +2 to −2 were calculated, in a supercell of 72 atoms whose images lie 8.8 Å apart. There, at one mean-value k-point, away from Γ, VASP relaxed 16 defect structures with PBEsol, and then, with r²SCAN, the best at each charge that the defect held. A relaxation stops, often at its first step in the second functional, once it is predicted to gain under 4 meV more in the first or 8 meV in the second, and that gain is counted. One that runs out of steps may have up to 50 meV left. The size correction (after Kumagai and Oba) uses a static permittivity of 6.1 to 7.3 by axis.", "Only the nearest neighbours are listed, so longer bonds may be left out.", "The remaining notes are on the crystal's structure and ground state.", "Tm is calculated as trivalent, with its 4f electrons held in the core, so their moment and levels are left out. Its PAW file is pslibrary's, regenerated with an added f projector that was set by agreement with VASP.", "Tm's empty 4f level may really lie below the conduction band, and narrow the gap.", "The gap in r²SCAN is usually too narrow, unless a real 4f level lies inside it."], "caution": "Some of these results are doubtful; see the notes after them.", "structure": {"cell": {"a": 10.199, "b": 8.793, "c": 12.685, "beta": 124.13}, "sites": [["Rb", "4e", 0.2331, 0.0629, 0.0428], ["Tm", "4e", 0.3158, 0.7278, 0.8176], ["P", "4e", 0.0248, 0.0241, 0.2802], ["P", "4e", 0.1985, 0.6128, 0.0247], ["P", "4e", 0.3272, 0.1708, 0.3685], ["P", "4e", 0.3906, 0.0919, 0.7424], ["O", "4e", 0.0364, 0.5508, 0.9011], ["O", "4e", 0.0737, 0.5868, 0.7191], ["O", "4e", 0.1349, 0.5933, 0.3016], ["O", "4e", 0.1555, 0.1571, 0.3455], ["O", "4e", 0.1634, 0.7146, 0.0997], ["O", "4e", 0.269, 0.0469, 0.5967], ["O", "4e", 0.2807, 0.2102, 0.756], ["O", "4e", 0.2973, 0.6727, 0.9818], ["O", "4e", 0.3719, 0.0256, 0.3367], ["O", "4e", 0.4249, 0.5427, 0.325], ["O", "4e", 0.4317, 0.2437, 0.4949], ["O", "4e", 0.4745, 0.6773, 0.7429]], "relaxed_in": "r²SCAN", "starting_structure": "a calculated one from the Materials Project"}, "values": {"stable_charges": null, "transition_levels": null, "formation_energy_with_fermi_level_at_valence_band_top_eV": null, "formation_energy_with_fermi_level_in_mid_gap_eV": null}, "ground_state": {"method": "r²SCAN", "program": "our DFT code", "energy_above_hull_meV_per_atom": 0, "magnetic_order_without_4f_moments": "none"}, "notes_on_the_results": {"notes": ["The band edges are HSE06's, by our DFT code, 7.6 eV apart. Aligned by the mean electrostatic potential, HSE06's valence-band top lies 0.85 eV below r²SCAN's, and its conduction-band bottom 0.32 eV above r²SCAN's, whose gap is 6.42 eV with the supercell's settings. The 4f electrons of Tm are held in the core, so any band edge, level or trapping that they would bring is left out. Unless it is said below, a deep level stays put while those edges move, so its depth changes by that edge's shift.", "The defect's levels aren't settled, since at a charge of +2 and 0 the whole cell rearranged. Started from the same rearrangement, the perfect supercell gains nothing that matters in PBEsol, so the rearrangement is the defect's own, and reaches too far for this cell.", "The study goes on without counting those runs of the defect, so none of the numbers below is settled. That leaves no calculated state at a charge of +2, though one there may be stable. It may lie far lower, so any formation energy below may be far too high, and any charge beyond those that were calculated is a guess. As the Fermi level rises through the gap, the defect's charge goes from 0 to −1, then −2. (0/−1) isn't settled: at a charge of 0, a state that holds its hole may be missing. (−1/−2) lies 2.77 eV above the valence-band top and 4.81 eV below the conduction-band bottom: its hole traps itself on a pair of O that were 2.89 Å apart. That comes from the closed shell's own orbital, counted from the band edge, which avoids the self-interaction that spreads such a carrier. This level moves with that edge, so HSE06's shift is no part of its depth. It isn't known whether the defect can turn positive.", "At a charge of −2, it has 8 O at 2.60 to 2.85 Å, where Tm had 8 O at 2.25 to 2.39 Å. At a charge of −1 the defect has the trapped hole. It is shared by two O, which close from 2.89 to 2.22 Å and hold 56% and 31% of its orbital.", "Formation energy, not settled: 1.19 eV with the Fermi level in mid-gap (5.74 eV or less at the valence-band top and −6.39 eV at the conduction-band bottom), under the conditions of growth that favour the defect most, with chemical potentials, counted from the elements at 0 K, of −4.20 eV for Rb and −11.90 eV for Tm, in equilibrium with O₂ gas at 1000 K and 1 bar, solid RbPO₃ from the Materials Project and solid TmP₅O₁₄ from the Materials Project. Under the conditions that favour it least, it costs 3.31 eV more. Where the energy is below zero, the defect would form until it had moved the Fermi level.", "At a charge of −1 the defect can capture an electron from the conduction-band bottom, which frees 4.81 eV. Its luminescence isn't settled, since its levels aren't, so these numbers are only for information. The atoms then move, by 4.8 amu^½ Å in mass-weighted distance, and give 1.92 eV to phonons, so the emission peaks at 2.88 eV. Of that relaxation, 0.42 eV is the correction for the cell's size, mostly for the ions' polarisation beyond it. The motion and its forces are only those within the cell. By the forces that set off that motion, the phonons' mean energy is 82 meV, and so the Huang–Rhys factor is 23. That makes the band 0.93 eV wide at half its height in the cold, and 0.98 eV at 300 K. The two states' parabolas cross 1.1 eV up, which is the classical barrier to capture without light. Any error in HSE06's gap passes into these energies.", "At a charge of +2 and 0 at least one starting structure didn't settle, or rearranged the whole cell, and is left out.", "These further numbers aren't settled. States at a charge of +2 and 0 aren't counted, since the whole cell rearranged. If they are counted, then by r²SCAN's own states, at +2, +1, 0, −1 and −2, without the trapped one, (0/−2) lies 1.46 eV above the valence-band top, the metastable (0/−1) lies 1.83 eV above the valence-band top and the uncounted state at a charge of +2 misses being stable by 0.27 eV. A carrier in a wide orbital is counted from its band edge there, and moves with it from r²SCAN to HSE06. The energy of so spread a hole depends on the cell. At its one k-point, the perfect crystal's highest filled level lies 0.01 eV below the valence-band top."], "on_the_method": {"known_error": "This sort of defect wasn't checked systematically, but donors' levels deeper than 0.1 eV were 0.4 eV from measured ones on average, and anion vacancies' 0.6 eV; formation energies were 0.5 eV off for Schottky and Frenkel pairs, nearly all in halides, and a like calculation of neutral oxygen vacancies was 0.8 eV off."}}, "run_times": {"this_property": ["Our DFT code, r²SCAN single point (72 atoms, 18 k-points): 15 s on 16 vCPUs (AMD EPYC).", "Our DFT code, HSE06 single point with band energies (72 atoms, 8 k-points, bands at 1 k-point): 6.5 min on 32 vCPUs (Intel Xeon).", "Our DFT code, r²SCAN single point with band energies (72 atoms, 24 k-points, bands at 4 k-points): 28 s on 16 vCPUs (Intel Xeon).", "Our DFT code, r²SCAN DFPT Γ-point phonons, permittivity and Born charges with their ground state (72 atoms, 18 k-points): 2.2 h on 16 vCPUs (AMD EPYC).", "pydefect, finite-size charge corrections, 25 runs: 3 to 5 s each on 4 vCPUs (Intel Xeon), summing to 96 s.", "Its runs, timed or not, include those on the perfect crystal, and any on an element, but not those behind its hull of competing phases."]}}